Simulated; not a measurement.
{"formula": "MnO", "space_group": "R-3m", "property": "the optical frequencies, with the atoms that move in each", "method": {"name": "lattice dynamics at Γ, starting from the crystal as relaxed in rev-vdW-DF2", "program": "VASP 6.6.1", "run_in": "rev-vdW-DF2", "as_run": ["VASP calculated the vibrations at Γ from displacements in rev-vdW-DF2, for the relaxed crystal, in its magnetic order."], "in_general": "The harmonic frequencies at the zone centre of the primitive cell are calculated in the ground state's own method and magnetic order, for a metal or an insulator. They leave out the longitudinal shift, anharmonicity and the rest of the zone, so they can't show that a crystal is stable. Against 15 or more crystals' measurements, r²SCAN's and HSE06's highest frequency was typically 2 or 3% off, more if soft. Our DFT code gives the force constants, or VASP the forces on displaced atoms, from which our own scripts take them. The scripts impose the crystal's symmetry and the acoustic sum rule, and find the modes."}, "notes": ["VASP calculated the vibrations at Γ from displacements in rev-vdW-DF2, for the relaxed crystal, in its magnetic order."], "values": {"lowest_optical_vibration_at_Γ_in_cm⁻¹": 95, "highest_vibration_at_Γ_without_the_longitudinal_shift_in_cm⁻¹": 277}, "structure": {"cell": {"a": 3.161, "c": 7.374}, "sites": [["Mn", "3a", 0, 0, 0], ["O", "3b", 0, 0, 0.5]], "relaxed_in": "rev-vdW-DF2", "starting_structure": "a measured one from the Crystallography Open Database"}, "notes_on_the_results": {"notes": ["Optical vibrations at Γ in cm⁻¹, each with the element that has the largest share of its kinetic energy: 95 (×2, 77% O), 277 (77% O). In a polar crystal these are the transverse frequencies.", "Each element's frequency in cm⁻¹, if one of its atoms moved in every primitive cell, all in step, with the other atoms held, as a root mean square over sites and directions: Mn 85 and O 157. That leaves out the forces between an atom and its own copies, the nearest 3.1 Å away, so an atom that moved alone could be far faster. The root mean square of all the frequencies at Γ, with the three acoustic ones as zero, is 126 cm⁻¹."]}, "run_times": {"this_calculation": ["VASP, rev-vdW-DF2 forces in one displaced cell for Γ phonons, 2 runs (4 atoms, 500 k-points, spin-polarised): 1.7 to 2.7 min each on 16 vCPUs (AMD EPYC)."]}}